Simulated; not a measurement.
{"formula": "LaPd3Al2", "space_group": "Cmcm", "property": "optical response and colour of a metal", "method": {"name": "r²SCAN", "program": "dft", "known_error": "In our tests on 21 metals, its reflectance near 633 nm missed the measured one by 4 percentage points in the median, but by 19 to 28 in copper, TiN and AuAl₂, and in an earlier test by 38 in VN."}, "notes": ["The spectrum is that of independent particles, without local fields or spin–orbit coupling. The free electrons' damping isn't calculated, but taken as 0.1 eV. The transitions between bands are smeared by 0.1 eV, and their lifetimes, which would smooth peaks and dips, are left out.", "A reflectance is a flat surface's at normal incidence, and the colour is that of its mirror reflection in daylight. They and ε are means over polarisations. The film is free-standing and has that mean ε, and the sunlight is AM1.5G. The sphere is far smaller than the wavelength, and a value for a range is a mean over photon energy.", "r²SCAN misplaces the f levels of La, so the transitions from or to them are unreliable.", "The lowest plasmon is taken as the first energy at which ε₁ rises through zero with an ε₂ under 2, or under 5 if that zero is sharp. The strongest peak of energy loss can lie far higher. Over 8 eV ε₁ often grazes zero, so the plasmon can be many eV wide, and another zero could have counted. Its energy hasn't been tested against measurement."], "caution": "The crystal's structure or ground state is in some doubt; see the notes after the results.", "structure": {"cell": {"a": 10.104, "b": 8.291, "c": 5.405}, "sites": [["La", "4c", 0, 0.1887, 0.25], ["Pd", "4c", 0, 0.5429, 0.25], ["Pd", "8g", 0.1817, 0.7825, 0.25], ["Al", "8e", 0.2846, 0, 0]], "relaxed_in": "r²SCAN", "starting_structure": "a calculated one from the Alexandria database"}, "values": {"unscreened_plasma_energy_of_free_electrons_eV": 3.8, "least_unscreened_plasma_energy_over_polarisations_eV": 2.98, "polarisation_of_plasmon_and_onset": "along b", "lowest_plasmon_eV": 12.63, "interband_onset_eV": null, "reflectance_percent": {"450 nm": 48, "550 nm": 55, "633 nm": 62, "650 nm": 62}, "permittivity_at_633_nm": {"ε1": -7.8, "ε2": 16}, "interband_ε2": {"0.5 eV": 71, "0.75 eV": 48, "1 eV": 38, "1.25 eV": 39, "1.5 eV": 24, "2 eV": 15, "3 eV": 11, "5 eV": 7.0}, "plasmonic_quality_−ε1/ε2_at_633_nm": 0.49, "colour_CIELAB": {"L*": 79, "a*": 4, "b*": 8, "C*": 9}, "sunlight_absorbed_by_an_opaque_piece_percent": 38, "daylight_through_a_10_nm_film_percent": 33, "width_of_hyperbolic_range_eV": 0.0, "absorption_of_a_small_sphere_in_water_um2_per_um3": {"400 to 700 nm": 21, "700 to 1350 nm": 4.8}, "mean_interband_ε2_from_800_to_2500_nm": 42}, "ground_state": {"method": "r²SCAN", "program": "dft", "energy_above_hull_meV_per_atom": 10, "magnetic_order": "none"}, "notes_on_the_results": {"notes": ["The free electrons' plasma energy is 3.80 eV (3.0 along a, 4.3 along b and 3.9 along c). The plasmon is given for light polarised along b, where the crystal conducts best. That polarisation's ε₁ first rises through zero at 2.54 eV, but with an ε₂ of 11 that is too damped to count as a plasmon. The lowest zero that is sharp, or has little loss, is the plasmon at 12.63 eV.", "For light polarised along b, the ε₂ of the transitions between bands is already over 1 at 0.3 eV, the lowest energy that is looked at, so no onset is given. A clear window, in which it stays under 1 just above the plasmon, is looked for only where the plasmon lies under 5 eV.", "The absorption of a small sphere of it in water has no strong, clear peak between 0.5 and 5 eV, but rises to 71 μm² per μm³ by 5 eV. The sphere's plasmon needs ε₁ near −3.5 and a small ε₂.", "From 0.65 eV to 1.16 eV, ε₁ is negative for one polarisation and positive for another, and that is the widest of several such stretches. But to count as hyperbolic it has to be larger in size than ε₂ in both, and no such range is 0.05 eV wide. Within that stretch it comes nearest at 0.80 eV, where ε is 4.8 + 54i along a, −17 + 40i along b and −37 + 46i along c.", "The remaining notes are on the crystal's structure and ground state.", "The crystal lies 10 meV per atom above another structure of this formula, one from OQMD in space group Pnma."]}, "run_times": {"this_property": ["r²SCAN single point with independent-particle optics (12 atoms, 288 k-points, 144-point k-mesh for the optics, 193 bands, k·p interpolation between the k-points): 3.2 min on 4 vCPUs (Intel Xeon)."]}}